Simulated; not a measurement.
{"formula": "ZrCuZn", "space_group": "P-6m2", "property": "plasma frequency and Fermi velocity", "method": {"name": "r²SCAN", "program": "The DFT code and BoltzTraP2 26.3.1", "known_error": "In our tests on 28 metals, its plasma frequencies missed the measured ones by 13% in the median and were mostly too high, most of all in the magnets Fe and FeSn, at 1.7 and 2.6 times the measured."}, "notes": ["BoltzTraP2 interpolated the bands from 324 irreducible k-points. The sums over the Fermi surface are at 300 K, without spin–orbit coupling. The plasma frequency is Drude's, unscreened. All electrons are taken to have one mean free path λ, which isn't calculated. Correlations that make electrons heavier are left out."], "caution": "The crystal's structure or ground state is in some doubt; see the notes after the results.", "values": {"plasma_frequency_eV": 4.82, "rms_fermi_velocity_1e5_m_per_s": 4.86, "resistivity_times_mean_free_path_1e-16_ohm_m2": 10.7, "lowest_plasma_frequency_eV": 3.31, "highest_plasma_frequency_eV": 6.91, "resistivity_times_mean_free_path_along_best_axis_1e-16_ohm_m2": 5.55, "resistivity_times_mean_free_path_along_worst_axis_1e-16_ohm_m2": 20.2}, "structure": {"cell": {"a": 4.365, "c": 2.881}, "sites": [["Zr", "1a", 0, 0, 0], ["Cu", "1d", "1/3", "2/3", 0.5], ["Zn", "1f", "2/3", "1/3", 0.5]], "relaxed_in": "r²SCAN", "starting_structure": "a calculated one from the Alexandria database"}, "ground_state": {"method": "r²SCAN", "program": "dft", "energy_above_hull_meV_per_atom": 51, "magnetic_order": "none"}, "notes_on_the_results": {"notes": ["The plasma frequency is 3.31 eV in the ab plane and 6.91 along c, with a root mean square of 4.82. On their own k-mesh, these sums have 0.60 states per eV and atom at the Fermi level.", "The resistivity times λ is 20.2 × 10⁻¹⁶ Ω m² in the ab plane and 5.55 along c, with a harmonic mean of 10.7.", "The remaining notes are on the crystal's structure and ground state.", "Another structure of this formula, one from Alexandria in space group P-62m, lies 47 meV per atom below the crystal."]}, "run_times": {"this_property": ["r²SCAN single point with band energies, 3 runs (3 atoms, 1,134 k-points): from 11 s (bands at 144 k-points) to 19 s (bands at 320 k-points) on 4 vCPUs (Intel Xeon), summing to 42 s.", "BoltzTraP2, band interpolation and Boltzmann transport, 2 runs (3 atoms, 4 bands): 6 s (144 irreducible k-points) and 7 s (324 irreducible k-points) on 4 vCPUs (Intel Xeon).", "Together these used 3.7 vCPU-minutes."]}}